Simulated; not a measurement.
{"formula": "Na3Mg2SbO6", "space_group": "C2/m", "property": "Bader charges", "method": {"name": "r²SCAN, with Bader's analysis of the density", "program": "our DFT code", "known_error": "In our tests on over 100 crystals, our DFT code's and VASP's mean charges of an element differed by 0.01 e in the median, and by about 0.3 e at most, in perchlorates, where our DFT code's match a calculation with all the electrons."}, "notes": ["A Bader charge is not an oxidation state: in a salt it's usually smaller, and in an alloy it also counts how the atoms share the space.", "Our own script averages the atoms' charges, and gives any maximum of the density on a bond between two like atoms of a non-metal or metalloid to those atoms.", "The values leave out spin–orbit coupling.", "The remaining notes are on the crystal's structure and ground state.", "The gap in r²SCAN is typically 20 to 30% too narrow, by our tests."], "structure": {"cell": {"a": 5.326, "b": 9.219, "c": 5.652, "beta": 108.37}, "sites": [["Na", "2a", 0, 0, 0], ["Na", "4g", 0, 0.328, 0], ["Mg", "4h", 0, 0.1663, 0.5], ["Sb", "2d", 0, 0.5, 0.5], ["O", "4i", 0.2512, 0, 0.7028], ["O", "8j", 0.2265, 0.3413, 0.7038]], "relaxed_in": "r²SCAN", "starting_structure": "a calculated one, made by putting other elements into a structure from the Materials Project or the Crystallography Open Database and relaxing it with the learned potential PET-OMat"}, "values": {"mean_charges_e": {"Na": 0.86, "Mg": 1.75, "Sb": 2.96, "O": -1.51}, "mean_basin_volumes_Å3": {"Na": 7.7, "Mg": 4.7, "Sb": 9.1, "O": 15.0}}, "ground_state": {"method": "r²SCAN", "program": "our DFT code", "energy_above_hull_meV_per_atom": 0, "magnetic_order": "none"}, "run_times": {"this_property": ["Our DFT code, r²SCAN single point with Bader charges (12 atoms, 288 k-points): 36 s on 4 vCPUs (Intel Xeon)."]}}